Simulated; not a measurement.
{"formula": "ScPt", "space_group": "Pm-3m", "property": "relaxed structure and ground state", "method": {"name": "r²SCAN", "program": "ABINIT 10.8.3", "in_general": "The crystal is relaxed with density functional theory in ABINIT, a plane-wave PAW code, using r²SCAN, a meta-GGA functional, with spin. DFT starts from a learned potential's guess (PET-MAD or PET-OMat) where that lies near the starting structure, and from the starting structure too where the guess goes far. A few collinear magnetic orders are tried wherever a moment survives, and the relaxation keeps the starting symmetry unless such an order lowers it. All this is at 0 K, for perfectly ordered crystals, without zero-point energy, spin–orbit coupling, a Hubbard U or long-range dispersion forces. ABINIT's PAW files are the JTH set, which was made with PBE."}, "structure": {"cell": {"a": 3.286}, "sites": [["Sc", "1a", 0, 0, 0], ["Pt", "1b", 0.5, 0.5, 0.5]], "relaxed_in": "r²SCAN", "starting_structure": "a measured one from the Crystallography Open Database", "before_relaxation": {"space_group": "Pm-3m", "cell": {"a": 3.268}, "sites": [["Sc", "1a", 0, 0, 0], ["Pt", "1b", 0.5, 0.5, 0.5]]}}, "values": {"volume_Å3_per_atom": 17.74, "density_g_per_cm3": 11.24, "formation_energy_eV_per_atom": -1.319, "band_gap_eV": 0.0, "magnetic_order": "none"}, "measured": ["Measured at an unlisted temperature: a = 3.268 Å (Physical Review, Section A 137, 119, 1965; COD 1523662). The relaxed volume is 1.7% larger."], "notes_on_the_results": {"notes": ["Relaxed ScPt: space group Pm-3m, 2 atoms in the primitive cell, 17.74 Å³ per atom, 11.24 g/cm³", "Neighbours: Sc has 8 Pt at 2.85 Å and 6 Sc at 3.29 Å. Pt has 8 Sc at 2.85 Å and 6 Pt at 3.29 Å.", "Formation energy: −1.319 eV per atom, from hcp Sc (space group P6_3/mmc, ferromagnetic in r²SCAN, unlike the real metal; the moments lower it by about 40 meV per atom) and fcc Pt (space group Fm-3m).", "Magnetism: no moments. No lower state came from starting with parallel spins.", "Band gap (r²SCAN): none, so it is a metal. The density of states at the Fermi level, averaged over about 0.1 eV, is 0.55 per eV per atom."]}, "run_times": {"this_calculation": ["ABINIT, r²SCAN single point, 3 runs (2 atoms, light settings): from 27 s (1,024 k-points) to 63 s (128 k-points, spin-polarised) on 16 vCPUs (AMD EPYC), summing to 2.3 min.", "The learned potential PET-OMat, finite-difference Hessian to precondition DFT's relaxation, 2 runs (2 atoms): 8 to 13 s each on 4 vCPUs.", "ABINIT, r²SCAN relaxation, 2 runs (2 atoms, 2 steps): 78 s (1,372 k-points) and 85 s (3,456 k-points) on 16 vCPUs (AMD EPYC).", "ABINIT, r²SCAN single point with band energies (2 atoms, 1,372 k-points, bands at 118 k-points): 42 s on 16 vCPUs (AMD EPYC).", "Together these used 93 vCPU-minutes."]}}